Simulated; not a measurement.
{"formula": "Mg4Sn", "space_group": "Imma", "property": "plasma frequency and Fermi velocity", "method": {"name": "r²SCAN", "program": "The DFT code and BoltzTraP2 26.3.1", "known_error": "In our tests on 28 metals, its plasma frequencies missed the measured ones by 13% in the median and were mostly too high, most of all in the magnets Fe and FeSn, at 1.7 and 2.6 times the measured."}, "notes": ["BoltzTraP2 interpolated the bands from 1178 irreducible k-points. The sums over the Fermi surface are at 300 K, without spin–orbit coupling. The plasma frequency is Drude's, unscreened. All electrons are taken to have one mean free path λ, which isn't calculated. Correlations that make electrons heavier are left out."], "values": {"plasma_frequency_eV": 5.48, "rms_fermi_velocity_1e5_m_per_s": 8.64, "resistivity_times_mean_free_path_1e-16_ohm_m2": 14.9, "lowest_plasma_frequency_eV": 4.85, "highest_plasma_frequency_eV": 6.01, "resistivity_times_mean_free_path_along_best_axis_1e-16_ohm_m2": 12.6, "resistivity_times_mean_free_path_along_worst_axis_1e-16_ohm_m2": 18.9}, "structure": {"cell": {"a": 4.756, "b": 6.149, "c": 15.42}, "sites": [["Mg", "4a", 0, 0, 0], ["Mg", "4e", 0, 0.25, 0.3981], ["Mg", "8h", 0, 0.0075, 0.1953], ["Sn", "4e", 0, 0.25, 0.6122]], "relaxed_in": "r²SCAN", "starting_structure": "a calculated one from the Alexandria database"}, "ground_state": {"method": "r²SCAN", "program": "dft", "energy_above_hull_meV_per_atom": 132, "magnetic_order": "none"}, "notes_on_the_results": {"notes": ["The plasma frequency is 6.01 eV along b, 5.51 along a and 4.85 along c, with a root mean square of 5.48. On their own k-mesh, these sums have 0.35 states per eV and atom at the Fermi level.", "The resistivity times λ is 12.6 × 10⁻¹⁶ Ω m² along b, 14.5 along a and 18.9 along c, with a harmonic mean of 14.9."]}, "run_times": {"this_property": ["r²SCAN single point with band energies, 7 runs (10 atoms, 200 k-points): from 8 s (bands at 65 k-points) to 25 s (bands at 1,178 k-points) on 16 vCPUs (AMD EPYC), summing to 89 s.", "BoltzTraP2, band interpolation and Boltzmann transport, 4 runs (10 atoms, 8 bands): from 12 s (65 irreducible k-points) to 20 s (408 irreducible k-points) on 4 vCPUs (Intel Xeon), summing to 62 s.", "Together these used 28 vCPU-minutes."]}}